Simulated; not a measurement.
{"formula": "Ra2AmF8", "space_group": "C2/m", "property": "orbital make-up of the electronic states", "method": {"name": "r²SCAN, with Löwdin's projections of the states", "program": "our DFT code", "known_error": "In our tests on 61 crystals, our DFT code and VASP agreed within 0.05 eV on a centre and 1 point on a share nine times in ten, but another choice of orbitals often changes a share by 10 to 60% of itself, and typically moves a centre by 0.1 eV, or by 0.3 for an early metal's d and 0.7 for a metal's p."}, "notes": ["Our DFT code projects the states on free atoms' orbitals, made orthogonal by Löwdin's method, and our own script averages over energy, so counts and shares are approximate.", "A shell's centre is the mean energy of the middle 80% of its filled states, over all its element's atoms, and its marks are the means around their 10% and 90% points. Its count includes its share of the bonds, so a formally empty shell has one too.", "What a shell has below the lowest energy that is counted, as in the 2s bands of N, O and F, is left out, so its count can be short.", "Energies are from the valence-band top, and states are counted down to −12 eV. A shell may have gaps between its marks, so its centre is a mean and needn't be a level. Weight in a distant band can pull a mark far out, and the centre too.", "In reality the 5f states of Am are much changed by spin–orbit coupling and by correlation, which are left out, so their figures are only a rough guide.", "The shares of the highest filled and the lowest empty state are means over any states that are degenerate with them. Those within 0.3 eV can differ, since a flatter band nearby can outweigh that state.", "The rest of the states lies in shells that aren't named, such as most elements' outer s, or in no orbital, as between the atoms. Most metals' empty p shells aren't projected on, so their neighbours' counts and shares take in part of that weight.", "The empty d shell of Ra is projected on for the shares, and not for the counts.", "The d shells of Ra and Am are wide enough to take in part of the neighbours' states, so their weight in the filled states can be too high.", "The remaining notes are on the crystal's structure and ground state.", "Nearly all the compounds of Am and Ra from which the hull is built are copies of like elements' compounds, so a missing competing phase is likelier than usual.", "A partly filled 5f shell has several states in r²SCAN, and a calculation can end in one that is up to 0.1 eV per atom above the lowest, with another gap and another ranking of the magnetic orders. In our tests against measurement, r²SCAN bound trivalent americium too weakly, by about 0.8 eV for each Am atom, and tetravalent by 0.4. So it can make americium divalent where it really isn't.", "r²SCAN puts the filled 5f levels of americium too high and the empty ones too low, so the real gap may be much wider than r²SCAN's, as it was by 1.5 to 2 eV in our tests of three dioxides.", "With spin–orbit coupling a gap in r²SCAN is usually too narrow, so it needn't be nearer the real one than the gap without.", "r²SCAN can choose the wrong magnetic order, or give one to a crystal that really has none."], "caution": "The crystal's structure or ground state is in some doubt; see the notes after the results.", "structure": {"cell": {"a": 15.812, "b": 4.321, "c": 5.686, "beta": 110.17}, "sites": [["Ra", "4i", 0.3293, 0, 0.324], ["Am", "2a", 0, 0, 0], ["F", "4i", 0.0951, 0, 0.3723], ["F", "4i", 0.1208, 0, 0.9114], ["F", "4i", 0.2797, 0, 0.756], ["F", "4i", 0.4928, 0, 0.2068]], "relaxed_in": "r²SCAN", "starting_structure": "a guess, made by putting other elements into another crystal's structure, with its cell estimated from like compounds, by learned potentials and a fit to DFT's volumes"}, "values": {"filled_shells": {"Am 6d": {"electrons_per_atom": 1.1, "centre_eV": -3.63, "lower_mark_eV": -5.0, "upper_mark_eV": -2.8}, "Am 5f": {"electrons_per_atom": 5.7, "centre_eV": -1.02, "lower_mark_eV": -3.2, "upper_mark_eV": -0.1}, "F 2p": {"electrons_per_atom": 5.6, "centre_eV": -2.31, "lower_mark_eV": -3.9, "upper_mark_eV": -0.9}}, "shares_within_0.3_eV_of_the_valence_band_top_percent": {"Am 5f": 79, "F 2p": 19, "the rest": 2}, "shares_within_0.3_eV_of_the_conduction_band_bottom_percent": {"Am 5f": 80, "F 2p": 17, "the rest": 3}, "shares_of_the_highest_filled_state_percent": {"Am 5f": 78, "F 2p": 20, "the rest": 2}, "shares_of_the_lowest_empty_state_percent": {"Am 5f": 82, "F 2p": 16, "the rest": 2}, "other_spins_edge_below_the_valence_band_top_eV": 0.78, "other_spins_edge_above_the_conduction_band_bottom_eV": 1.91, "top_and_bottom_have_opposite_spins": false}, "ground_state": {"method": "r²SCAN", "program": "our DFT code", "energy_above_hull_meV_per_atom": 0, "magnetic_order": "ferromagnetic", "kind_of_order_is_decided_in_this_method": false}, "notes_on_the_results": {"notes": ["The remaining notes are on the crystal's structure and ground state.", "The ground state's moments on americium are the spins alone, without the orbital moments that spin–orbit coupling brings. The real moments on americium, and their order, may be quite different, or they may vanish.", "The magnetic order is undecided, since the lowest states are too close to rank with confidence."]}, "run_times": {"this_property": ["Our DFT code, r²SCAN single point with density of states, 2 runs (11 atoms, 180 k-points, 2,156-point k-mesh for the density of states, spin-polarised): 1.7 to 2.6 min each on 16 vCPUs (Intel Xeon).", "Of these, the runs added for the analysis of the shells (methods run: r²SCAN) used 28 vCPU-minutes.", "Of these, the runs added for the analysis of the band edges (methods run: r²SCAN) used 41 vCPU-minutes.", "A calculation may also rest on runs that weren't added for it."]}}